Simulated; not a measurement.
{"formula": "TeSe3O", "space_group": "P1", "property": "Seebeck coefficient against doping and temperature", "of": {"carriers": "holes"}, "method": {"name": "Boltzmann equation at a constant relaxation time, on HSE06's bands with spin–orbit coupling, as our own script fitted them to its levels and r²SCAN's", "program": "The DFT code and BoltzTraP2 26.3.1", "known_error": "In our only tests with gaps over 1 eV in r²SCAN, on three oxides and TiCoSb, whose gaps reach 2.2 eV, it fell short of all 14 measured coefficients, typically by a third. Our checks add no k-points between the lines that a note describes, so a value can occasionally be off by several times what they show, above all where many bands cross near an edge, as in a supercell."}, "notes": ["Each mass is that of one parabolic band with as many holes and the same conductivity or Seebeck coefficient.", "The values without an axis are for grains of all orientations side by side. In so low a symmetry the axes are the conductivity's principal ones, which are found anew at each doping and temperature.", "While one sign of carrier conducts, the coefficient depends on how the relaxation time changes with energy, and not on its length. The second set of values has scattering in proportion to the density of states, which in doped crystals missed measurements by more, nearly always falling short, and sometimes had the wrong sign.", "The highest power factor is sought among the dopings of 10¹⁷ to 10²¹ per cm³ that give the coefficient the carriers' own sign, and leave the Fermi level within 0.5 eV of the gap.", "Doping only moves the Fermi level in the static crystal's bands, which is crude at 10²¹ per cm³. Phonon drag and polarons are left out, and whether the crystal can be so doped or so heated isn't calculated.", "The remaining notes are on the crystal's structure and ground state.", "The gap in r²SCAN+rVV10 is typically 20 to 30% too narrow, by our tests.", "With spin–orbit coupling a gap in r²SCAN+rVV10 is usually too narrow, so it needn't be nearer the real one than the gap without."], "structure": {"cell": {"a": 4.292, "b": 6.213, "c": 9.954, "alpha": 101.27, "beta": 98.02, "gamma": 95.71}, "sites": [["Te", "1a", 0, 0, 0], ["Te", "1a", 0.3267, 0.5529, 0.8576], ["Se", "1a", 0.1193, 0.5622, 0.3597], ["Se", "1a", 0.2708, 0.9002, 0.7171], ["Se", "1a", 0.2645, 0.2219, 0.4055], ["Se", "1a", 0.4219, 0.3339, 0.0748], ["Se", "1a", 0.8498, 0.7148, 0.5411], ["Se", "1a", 0.8767, 0.9728, 0.251], ["O", "1a", 0.3326, 0.8015, 0.0154], ["O", "1a", 0.7718, 0.6078, 0.887]], "relaxed_in": "r²SCAN+rVV10", "starting_structure": "a calculated one from the Alexandria database"}, "values": {"net_doping_per_cm3": [1e+18, 1e+19, 1e+20, 1e+21], "seebeck_coefficient_microvolt_per_K": {"300 K": [492, 298, 128, 45], "600 K": [597, 400, 213, 80], "900 K": [660, 462, 270, 107]}, "seebeck_coefficient_with_scattering_by_density_of_states_microvolt_per_K": {"300 K": [431, 238, 80, -15], "600 K": [526, 329, 144, 2], "900 K": [583, 385, 193, 28]}, "seebeck_coefficient_by_axis_microvolt_per_K": {"best conducting": {"300 K": [492, 297, 128, 42], "600 K": [595, 398, 211, 77], "900 K": [656, 458, 266, 104]}, "second": {"300 K": [493, 299, 129, 49], "600 K": [600, 403, 217, 85], "900 K": [667, 469, 277, 111]}, "third": {"300 K": [491, 297, 129, 48], "600 K": [600, 402, 216, 85], "900 K": [667, 469, 277, 114]}}, "conductivity_over_relaxation_time_1e18_per_ohm_m_s": {"300 K": [0.035, 0.35, 3.3, 24], "600 K": [0.031, 0.3, 2.9, 21], "900 K": [0.025, 0.25, 2.4, 18]}, "conductivity_over_relaxation_time_by_axis_1e18_per_ohm_m_s": {"best conducting": {"300 K": [0.067, 0.67, 6.2, 45], "600 K": [0.058, 0.58, 5.5, 39], "900 K": [0.047, 0.47, 4.5, 32]}, "second": {"300 K": [0.025, 0.25, 2.3, 17], "600 K": [0.022, 0.22, 2.1, 16], "900 K": [0.018, 0.18, 1.8, 14]}, "third": {"300 K": [0.014, 0.13, 1.3, 8.6], "600 K": [0.012, 0.12, 1.1, 8.0], "900 K": [0.01, 0.099, 0.96, 7.1]}}, "undoped_seebeck_coefficient_microvolt_per_K": {"900 K": 337}, "undoped_seebeck_coefficient_with_scattering_by_density_of_states_microvolt_per_K": {"900 K": 714}, "undoped_seebeck_coefficient_by_axis_microvolt_per_K": {"best conducting": {"900 K": 698}, "second": {"900 K": -44}, "third": {"900 K": 43}}, "undoped_conductivity_over_relaxation_time_1e18_per_ohm_m_s": {"900 K": 0.0002}, "undoped_conductivity_over_relaxation_time_by_axis_1e18_per_ohm_m_s": {"best conducting": {"900 K": 0.0003}, "second": {"900 K": 0.00018}, "third": {"900 K": 0.00012}}, "undoped_carriers_of_each_sign_per_cm3": {"900 K": 5300000000000000.0}, "fermi_level_below_the_valence_band_top_eV": {"300 K": [-0.08, -0.02, 0.07, 0.27], "600 K": [-0.23, -0.1, 0.03, 0.24], "900 K": [-0.4, -0.22, -0.03, 0.21]}, "conductivity_mass_in_electron_masses": {"300 K": [0.8, 0.81, 0.86, 1.2], "600 K": [0.92, 0.93, 0.97, 1.4], "900 K": [1.1, 1.1, 1.2, 1.6]}, "seebeck_mass_in_electron_masses": {"300 K": [0.99, 1.0, 1.1, 1.5], "600 K": [1.1, 1.1, 1.2, 1.4], "900 K": [1.2, 1.2, 1.2, 1.3]}, "highest_power_factor_over_relaxation_time_1e10_W_per_m_K2_s": {"300 K": 5.4, "600 K": 16, "900 K": 24}, "doping_at_that_power_factor_per_cm3": {"300 K": 1e+20, "600 K": 4e+20, "900 K": 4e+20}, "seebeck_coefficient_at_that_power_factor_microvolt_per_K": {"300 K": 131, "600 K": 128, "900 K": 161}, "gap_of_these_bands_eV": 1.7}, "ground_state": {"method": "r²SCAN+rVV10", "program": "dft", "energy_above_hull_meV_per_atom": 111, "magnetic_order": "none"}, "notes_on_the_results": {"notes": ["The bands are r²SCAN's, corrected by a fit to HSE06's own levels at 41 k-points. Near the edges the fit misses a point that is left out of it by about 5 meV, on average.", "The bands have a gap of 1.70 eV, against a gap of 1.26 eV in r²SCAN with spin–orbit coupling.", "Within 0.3 eV of their top, the valence bands have maxima at a point near k = (−0.52, 0.38, 0.17) (2 valleys, in one spin–orbit branch) and at a point near k = (−0.07, 0.4, 0.35) (2 valleys, in one spin–orbit branch, 0.28 eV lower). Here k is in the reciprocal axes of the conventional cell. Valleys with a barrier of under 15 meV between them count as one. Where the coupling parts the spins, a valley that is named for a point may lie beside it. Where two bands cross, the interpolation can make the crossing look like a valley.", "The sums count the calculated bands' states within 1.2 eV of the band edges, with BoltzTraP2's limit on the Fermi function's argument (fd._FD_XMAX) set to 60. For the second set, our script finds the mean squared velocity at each energy in bins of 0.005 meV, on up to eight randomly shifted k-meshes.", "BoltzTraP2 interpolated the bands from 1,809 k-points that symmetry leaves distinct, and misses further points near the edges by about 1 meV. The crystal's lattice planes lie up to 9.6 Å apart, so each k-point near a band edge was put on a line of 12 across the zone, at right angles to those planes. As a check, the sums were repeated with lines of half as many, and with a Fourier series that is smoother from one line to the next, each time with other random shifts. That changes the given tables of Seebeck coefficients and conductivities by 1% or less, with a coefficient's size taken as at least 86 μV/K and at most 500.", "The undoped values hang on the gap, and the coefficient above all on the assumption that electrons and holes have the same relaxation time. At 900 K they hold only for a perfect crystal, since a real one's defects can outnumber so few carriers. At 300 and 600 K so few carriers cross the gap that they aren't given."]}, "run_times": {"this_property": ["r²SCAN single point, 2 runs (10 atoms): 13 s (40 k-points) and 36 s (162 k-points) on 4 vCPUs (Intel Xeon 6975P-C).", "r²SCAN single point with band energies, 2 runs (10 atoms, 40 k-points): 20 s (bands at 97 k-points) and 48 s (bands at 155 k-points) on 4 vCPUs.", "r²SCAN single point with band energies (10 atoms, 40 k-points, bands at 45 k-points): 3 s on one H100 GPU.", "r²SCAN+SOC single point with band energies, 9 runs (10 atoms, 40 k-points): from 12 s (bands at 12 k-points) to 1.7 min (bands at 82 k-points) on 16 vCPUs, summing to 7.6 min.", "Gaussian-process model of a hybrid's correction to the bands, 3 runs: 6 s each on 4 vCPUs (Intel Xeon), summing to 18 s.", "HSE06+SOC single point with band energies, 3 runs (10 atoms, 20 k-points, light settings): from 1.8 min (bands at 9 k-points) to 4.0 min (bands at 12 k-points) on 16 vCPUs (AMD EPYC), summing to 9.2 min.", "r²SCAN+SOC single point with band energies, 12 runs (10 atoms, 40 k-points): from 49 s (bands at 102 k-points) to 2.7 min (bands at 103 k-points) on 16 vCPUs (Intel Xeon), summing to 18 min.", "BoltzTraP2, band interpolation and Boltzmann transport, 3 runs (10 atoms, 18 bands): from 33 s to 43 s (both of those: 1,809 irreducible k-points) on 4 vCPUs (Intel Xeon), summing to 1.8 min.", "BoltzTraP2, band interpolation and search for valleys (10 atoms, 18 bands, 586 irreducible k-points): 6 s on 4 vCPUs (Intel Xeon).", "Together these used 9.5 vCPU-hours and 3 s of an H100."]}}